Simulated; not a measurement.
{"formula": "GeS2", "space_group": "I-42d", "property": "point defect", "of": {"defect": "F on S's site"}, "method": {"name": "HSE06 supercell at one k-point, with the atoms held where r²SCAN left them after a search in PBEsol, and corrected for its size", "program": "VASP 6.6.1, with our DFT code for the band gap and the permittivities, and pydefect 0.10.1 for the correction", "known_error": "Twenty donors' levels were 0.13 eV from measured ones on average, but the eight deeper than 0.1 eV were 0.3 off and the worst 1.2."}, "notes": ["Charges from +1 to −1 were calculated, in a supercell of 48 atoms whose images lie 11.4 Å apart. There, at one mean-value k-point, away from Γ, VASP relaxed eight defect structures with PBEsol, and then, with r²SCAN, the best at each charge that the defect held. A relaxation stops, often at its first step in the second functional, once it is predicted to gain under 4 meV more in the first or 8 meV in the second, and that gain is counted. One that runs out of steps may have up to 50 meV left. The size correction (after Kumagai and Oba) uses a static permittivity of 7.5 to 9.0 by axis.", "Only the nearest neighbours are listed, so longer bonds may be left out.", "The remaining notes are on the crystal's structure and ground state.", "The measured crystal that matches it was made under high pressure, and may be only metastable at normal pressure.", "A real form can lie above another if it is made at high pressure or temperature. DFT can also misrank two forms, as r²SCAN puts rutile above anatase, and hcp Co above bcc.", "The gap in r²SCAN is typically 20 to 30% too narrow, by our tests."], "caution": "Some of these results are doubtful; see the notes after them.", "values": {"host_band_gap_eV": 3.7, "stable_charges": [1, 0, -1], "transition_levels": [{"charges": "+1/0", "above_valence_band_eV": 1.91, "below_conduction_band_eV": 1.79}, {"charges": "0/-1", "above_valence_band_eV": 2.01, "below_conduction_band_eV": 1.69}]}, "structure": {"cell": {"a": 5.676, "c": 9.018}, "sites": [["Ge", "4a", 0, 0, 0], ["S", "8d", 0.2283, 0.25, 0.125]], "relaxed_in": "r²SCAN", "starting_structure": "a measured one from the Crystallography Open Database"}, "ground_state": {"method": "r²SCAN", "program": "our DFT code", "energy_above_hull_meV_per_atom": 7, "magnetic_order": "none"}, "notes_on_the_results": {"notes": ["VASP then ran HSE06 on three of the defect's structures and on the perfect cell, with the atoms held. Those are the states that were stable in r²SCAN or might become so, and the hybrid hasn't tested any other charge. The valence-band top is the perfect cell's highest level, moved by r²SCAN's step from its k-point to the true top, and the gap of 3.7 eV is HSE06's by our DFT code.", "As the Fermi level rises through the gap, the defect's charge goes from +1 to 0, then −1. (+1/0) lies 1.91 eV above the valence-band top and 1.79 eV below the conduction-band bottom. (0/−1) lies 2.01 eV above the valence-band top and 1.69 eV below the conduction-band bottom.", "Counting from the valence-band top, the study from r²SCAN's energies, in the same gap, has (+1/0) at 1.81 eV; (0/−1) at 1.98 eV.", "At a charge of +1, it has 2 Ge at 1.99 Å, where S had 2 Ge at 2.23 Å, and lies 0.8 Å off the site. At a charge of 0, with one unpaired electron and 64% of the atoms' spin on one Ge and one S, it has 1 Ge at 1.79 Å, where S had 2 Ge at 2.23 Å (of which 1 Ge is now 2.62 Å away), and lies 0.7 Å off the site. At a charge of −1, it has 1 Ge at 1.77 Å, where S had 2 Ge at 2.23 Å (of which 1 Ge is now 2.76 Å away), and lies 1.0 Å off the site.", "The charge 0 is stable by only 0.05 eV, which is within this method's error, so it may not be stable at all. HSE06 often makes so wide a gap too narrow, by a few tenths of an eV or, in the widest, by over 2 eV, so levels may lie further from one edge or both than is given, and one just inside the true gap may be missed.", "The remaining notes are on the crystal's structure and ground state.", "Its volume ends 6% larger than in the measured structure from which it began, which is beyond the usual error.", "The crystal lies 7 meV per atom above another structure of this formula, a measured one (COD 2106673) in space group P2_1/c, whose strongest bonds, judged by their lengths, form layers."]}, "run_times": {"this_property": ["Our DFT code, r²SCAN single point (6 atoms, 75 k-points): 5 s on 4 vCPUs (AMD EPYC).", "Our DFT code, HSE06 single point with band energies (6 atoms, 75 k-points, bands at 7 k-points): 40 s on 16 vCPUs (AMD EPYC).", "Our DFT code, r²SCAN single point with band energies (6 atoms, 5×5×5 k-mesh, bands at 4 k-points): 6 s on 4 vCPUs (AMD EPYC).", "Our DFT code, r²SCAN DFPT Γ-point phonons, permittivity and Born charges with their ground state (6 atoms, 75 k-points, further k-points of its own for the field's response): 14 s on 16 vCPUs (AMD EPYC).", "pydefect, finite-size charge corrections, 9 runs: 1 to 3 s each on 4 vCPUs (AMD EPYC), summing to 16 s.", "Its runs, timed or not, include those on the perfect crystal, and the semilocal search for the defect's structures."]}}